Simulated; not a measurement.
{"formula": "BaSn2IF5", "space_group": "Pmma", "property": "relaxed structure and formation energy", "method": {"name": "r²SCAN", "program": "our DFT code", "known_error": "On layered and molecular crystals in our tests, it missed measured formation enthalpies by 0.09 eV per atom on average, and without dispersion forces made volumes 4% too large. Its competing phases and elements may have used one too. Put on one zero, their energies agreed within 0.13 meV per atom in nine of ten, but about one magnetic run in fifty ended in another state."}, "notes": ["A learned potential took the relaxation's first steps, and DFT finished it. No distortion of lower symmetry was looked for, except any that an order of spins or orbitals brings, so the crystal may be unstable against one.", "The values with spin–orbit coupling rest on a further run, with no atom moved. All the others leave it out. In our tests on six compounds, our DFT code and VASP differed by 0.01 eV per atom on average in the coupling's effect on the formation energy.", "The hull is built from a list of measured and predicted phases of these elements, in the same method. Most of those were relaxed by a learned potential and then loosely by DFT, which in a few left the potential's cell as it was.", "A label such as F1 counts that element's sites, in the structure's order.", "The formation energy is relative to bcc Ba, grey Sn, solid I₂ and F₂ molecules.", "Our list of phases has no other structure of this formula, so none was compared.", "The gap of a halide in r²SCAN is typically 25 to 35% too narrow, by our tests.", "With spin–orbit coupling a gap in r²SCAN is usually too narrow, so it needn't be nearer the real one than the gap without."], "structure": {"cell": {"a": 9.259, "b": 4.251, "c": 9.384}, "sites": [["Ba", "2e", 0.25, 0, 0.0307], ["Sn", "4j", 0.0386, 0.5, 0.7084], ["I", "2e", 0.25, 0, 0.4233], ["F", "2f", 0.25, 0.5, 0.8372], ["F", "4i", 0.0597, 0, 0.8096], ["F", "4j", 0.0975, 0.5, 0.1159]], "relaxed_in": "r²SCAN", "before_relaxation": {"source": "a calculated one from the Open Quantum Materials Database", "space_group": "Pmma", "cell": {"a": 9.042, "b": 4.225, "c": 8.964}, "sites": [["Ba", "2e", 0.25, 0, 0.029], ["Sn", "4j", 0.0353, 0.5, 0.6906], ["I", "2e", 0.25, 0, 0.44], ["F", "2f", 0.25, 0.5, 0.825], ["F", "4i", 0.0563, 0, 0.7992], ["F", "4j", 0.0992, 0.5, 0.1179]]}}, "values": {"formation_energy_eV_per_atom": -2.732, "energy_above_hull_meV_per_atom": 0, "cohesive_energy_eV_per_atom": 4.31, "band_gap_eV": 2.94, "gap_is_direct": true, "least_direct_gap_eV": 2.94, "density_g_per_cm3": 5.36, "volume_Å3_per_atom": 20.52, "magnetic_order": "none", "formation_energy_with_spin_orbit_eV_per_atom": -2.722, "band_gap_with_spin_orbit_eV": 2.77, "least_direct_gap_with_spin_orbit_eV": 2.77, "dimensions_of_bonding": 2, "is_polar": false, "nearest_neighbours_Å": {"Sn–F": 2.08, "Ba–F": 2.67, "I–F": 3.61}, "neighbours": {"Ba": "10 F (8 at 2.67 to 2.80 and 2 at 3.24 Å) and 1 I at 3.68 Å", "Sn": "4 F (1 at 2.08, 1 at 2.30 and 2 at 2.34 Å) and 2 I at 3.63 Å [2 more I at 3.94 Å]", "I": "2 F at 3.61 Å, 4 Sn at 3.63 Å and 1 Ba at 3.68 Å", "F1": "2 Sn at 2.30 Å (117° apart) and 2 Ba at 2.80 Å", "F2": "2 Sn at 2.34 Å (131° apart) and 2 Ba at 2.72 and 3.24 Å", "F3": "1 Sn at 2.08 Å and 2 Ba at 2.67 Å"}, "shortest_distances_of_other_pairs_Å": {"Sn–Sn": 3.91}, "lowest_mixture_of_other_formulas": [{"formula": "BaSnF4", "space_group": "P4/nmm", "share_of_atoms": 0.667, "formation_energy_eV_per_atom": -3.338, "structure_is_from": "the Materials Project"}, {"formula": "Sn2IF3", "space_group": "C222_1", "share_of_atoms": 0.222, "formation_energy_eV_per_atom": -1.946, "structure_is_from": "the Materials Project"}, {"formula": "SnI2", "space_group": "P6_3mc", "share_of_atoms": 0.111, "formation_energy_eV_per_atom": -0.533, "structure_is_by_analogy": true}], "energy_above_that_mixture_meV_per_atom": -15}, "notes_on_the_results": {"notes": ["Through its 1 I and 10 F, Ba shares faces with 2 Ba and 4 Sn, and edges with 2 Ba and 4 Sn. Through its 2 I and 4 F, Sn shares faces with 2 Ba, edges with 2 Ba and 3 Sn, and corners with 3 Sn (Sn–F/I–Sn 117 to 140°).", "The strongest bonds, judged by their lengths, form layers, and the shortest contact between those is Sn–I at 3.94 Å.", "The relaxed crystal is itself among the listed phases, one from OQMD.", "No moments survive from a start with parallel spins.", "The band gap is direct, at Γ."]}, "run_times": {"relaxation_and_ground_state": ["Our DFT code, r²SCAN single point, 2 runs (18 atoms, 24 k-points): 12 s and 26 s (spin-polarised) on 4 vCPUs (AMD EPYC).", "Our DFT code, r²SCAN relaxation (18 atoms, 24 k-points, 8 steps): 39 s on 4 vCPUs (AMD EPYC).", "Our DFT code, r²SCAN relaxation (18 atoms, 108 k-points, 2 steps): 12 s on 16 vCPUs (AMD EPYC).", "Our DFT code, r²SCAN single point with band energies (18 atoms, 24 k-points, bands at 52 k-points): 12 s on 16 vCPUs (AMD EPYC).", "Our DFT code, r²SCAN single point with band energies (18 atoms, 24 k-points, bands at 4 k-points): 13 s on 4 vCPUs (AMD EPYC).", "Our DFT code, r²SCAN+SOC single point with band energies, 2 runs (18 atoms, 24 k-points): 17 s (bands at 11 k-points) and 21 s (with a search for the band edges over many further k-points) on 16 vCPUs (AMD EPYC).", "Together these used 23 vCPU-minutes."]}}